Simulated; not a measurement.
{"series": "Capture at the levels of Si_C–O_i in 4H-SiC", "what_changes": "the charge", "about": "These values are gathered from the members' own records, and the series may have further members that aren't given here. A pair of members is compared in the methods that have both. The methods disagree on it if two put it in opposite orders, each by more than any stated margin, and it's otherwise too close to tell if one is within that margin. Signs are counted likewise. A percentage is null where the mean size is within the margin. Agreement between methods doesn't show that they're right.", "quantities": [{"quantity": "the level above the valence band, in eV", "methods_and_checks": ["DFT, in supercells of 120 to 224 sites, with the screened hybrid HSE06, r²SCAN with 1/ε∞ of exact exchange (DD-r²SCAN), the middle-range hybrid HISS and plain r²SCAN. Each has its own band edges and its own curves, along the line between the two charges' minima. A small v is a vacancy. HSE06's levels passed their lab check, missing 55 measured ones, mostly in Si, Ge and GaN, by 0.13 eV on average (10% of the gap), while HISS's and r²SCAN's failed it. HSE06's differences within a host missed by 0.14 eV, nearly their own mean size, its only three in oxides were about 0.4 eV too shallow, and no gate oxide or silicon nitride was checked."], "members": [{"member": "(+3/+2)", "note": "It lies on the quasi-cubic site of C. +3 is never the stable charge. It's outside the gap in r²SCAN.", "HSE06": 0.09, "DD-r²SCAN": 0.26, "HISS": 0.25, "r²SCAN": -0.15}, {"member": "(+1/0)", "note": "It lies on the quasi-cubic site of C. +1 is never the stable charge.", "HSE06": 1.09, "DD-r²SCAN": 1.25, "HISS": 1.34, "r²SCAN": 0.76}, {"member": "(-1/-2)", "note": "It lies on the hexagonal site of C. -1 is never the stable charge.", "HSE06": 2.36, "DD-r²SCAN": 2.5, "HISS": 2.62}]}, {"quantity": "the mean of the two charges' relaxation energies, in eV", "methods_and_checks": ["DFT, in supercells of 120 to 224 sites, with the screened hybrid HSE06, r²SCAN with 1/ε∞ of exact exchange (DD-r²SCAN), the middle-range hybrid HISS and plain r²SCAN. Each has its own band edges and its own curves, along the line between the two charges' minima. A small v is a vacancy. These missed their lab check: 20 in HSE06, mostly in GaN, were too large by 0.17 eV on average (53% of their mean), as an offset and not a factor, though changes within a host were good to 28%."], "members": [{"member": "(+3/+2)", "note": "It lies on the quasi-cubic site of C. +3 is never the stable charge.", "HSE06": 0.51, "DD-r²SCAN": 0.53, "HISS": 0.57, "r²SCAN": 0.47}, {"member": "(+1/0)", "note": "It lies on the quasi-cubic site of C. +1 is never the stable charge.", "HSE06": 0.77, "DD-r²SCAN": 0.8, "HISS": 0.87, "r²SCAN": 0.7}, {"member": "(-1/-2)", "note": "It lies on the hexagonal site of C. -1 is never the stable charge.", "HSE06": 0.74, "DD-r²SCAN": 0.77, "HISS": 0.88, "r²SCAN": 0.67}], "agreement": {"margin": 0.03, "all methods": {"on_each_member's_sign": {"agree": 3, "disagree": 0}, "on_each_pair's_order": {"disagree": 0}}, "DD-r²SCAN against HSE06": {"on_each_member's_sign": {"agree": 3, "disagree": 0}, "on_each_pair's_order": {"disagree": 0}, "mean_difference": 0.0267, "mean_absolute_difference_as_percent_of_the_mean_size": 4.0, "mean_absolute_difference_in_changes_between_members_as_percent_of_their_mean_size": 3.8}, "HISS against HSE06": {"on_each_member's_sign": {"agree": 3, "disagree": 0}, "on_each_pair's_order": {"disagree": 0}, "mean_difference": 0.1, "mean_absolute_difference_as_percent_of_the_mean_size": 14.9, "mean_absolute_difference_in_changes_between_members_as_percent_of_their_mean_size": 30.8}, "r²SCAN against HSE06": {"on_each_member's_sign": {"agree": 3, "disagree": 0}, "on_each_pair's_order": {"disagree": 0}, "mean_difference": -0.06, "mean_absolute_difference_as_percent_of_the_mean_size": 8.9, "mean_absolute_difference_in_changes_between_members_as_percent_of_their_mean_size": 11.5}}}, {"quantity": "the classical barrier to capturing an electron, in eV, where the level is in the gap and the curves give one under 2.5", "methods_and_checks": ["DFT, in supercells of 120 to 224 sites, with the screened hybrid HSE06, r²SCAN with 1/ε∞ of exact exchange (DD-r²SCAN), the middle-range hybrid HISS and plain r²SCAN. Each has its own band edges and its own curves, along the line between the two charges' minima. A small v is a vacancy. These missed their lab check: half of 16 in HSE06 were 0.12 to 2.3 eV where the measured activation energy is under 0.09, so a high one doesn't show that the real capture is slow."], "members": [{"member": "(+3/+2)", "note": "It lies on the quasi-cubic site of C. +3 is never the stable charge. HSE06's is over 2.5."}, {"member": "(+1/0)", "note": "It lies on the quasi-cubic site of C. +1 is never the stable charge."}, {"member": "(-1/-2)", "note": "It lies on the hexagonal site of C. -1 is never the stable charge.", "HSE06": 0.0, "DD-r²SCAN": 0.03, "HISS": 0.01, "r²SCAN": 0.0}]}, {"quantity": "the classical barrier to capturing a hole, in eV, where the level is in the gap and the curves give one under 2.5", "methods_and_checks": ["DFT, in supercells of 120 to 224 sites, with the screened hybrid HSE06, r²SCAN with 1/ε∞ of exact exchange (DD-r²SCAN), the middle-range hybrid HISS and plain r²SCAN. Each has its own band edges and its own curves, along the line between the two charges' minima. A small v is a vacancy. These missed their lab check: half of 16 in HSE06 were 0.12 to 2.3 eV where the measured activation energy is under 0.09, so a high one doesn't show that the real capture is slow."], "members": [{"member": "(+3/+2)", "note": "It lies on the quasi-cubic site of C. +3 is never the stable charge.", "HSE06": 0.09, "DD-r²SCAN": 0.03, "HISS": 0.04}, {"member": "(+1/0)", "note": "It lies on the quasi-cubic site of C. +1 is never the stable charge. HSE06's, DD-r²SCAN's, HISS's and r²SCAN's rest on an extended curve.", "r²SCAN": 0.01}, {"member": "(-1/-2)", "note": "It lies on the hexagonal site of C. -1 is never the stable charge. HSE06's is not found, as too few points count."}]}]}